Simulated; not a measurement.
{"fragment": "SiCl4", "formula": "SiCl4", "face": "TiSi(210)", "about": "Part of a network of reactions for the thermal atomic layer deposition of TiSi on itself. The slab was cut from the crystal at rev-vdW-DF2's lattice (a = 6.520, b = 3.632, c = 4.994 Å), and is 8.2 Å thick, with its lowest 56% of atoms held and Si outermost. In rev-vdW-DF2 it had the lowest surface energy of 38 endings of 9 low-index faces that aren't polar, each in its smallest cell, at chemical potentials midway between those of the film's equilibria with its two neighbouring solids. In rev-vdW-DF2's tests of this slab with Cl, CO and an adatom, a finer k-mesh than the energies' moved an energy of adsorption by up to 0.005 eV (0.3%), a wider cell (where the site was the same) by 0.006 eV (0.4%), and more held layers by 0.03 eV (1.6%), where the percentages are of those energies' mean size.", "method": "Plane-wave PAW DFT. rev-vdW-DF2 made the structures and vibrations, from starts that learned potentials proposed, and r²SCAN+rVV10, optB88-vdW and RPBE are single points on those structures. optB88-vdW is close kin to rev-vdW-DF2, so their agreement shows little, and RPBE has no dispersion, so it binds large fragments too weakly. A star marks what is adsorbed. Each fragment is alone in its cell on a clean face, where a film that grows is crowded and rough. Energies are electronic, with no zero-point energy unless they say so. The slab is Ti32Si32, with its lowest 36 atoms held, in a cell of 0.97 nm² by 27.5 Å, with a dipole correction. Its k-mesh is 2×2 shifted for structures and 3×3 shifted for energies, which are extrapolated from a Gaussian smearing of 0.2 eV. Each energy had a search for lower electronic states. rev-vdW-DF2's also tested for a magnet, and the other methods have spin only where it found one. Free molecules and solids were relaxed in rev-vdW-DF2 too, in cells and meshes of their own, and each method has one cutoff for them and the slab. Atoms count as bonded within 1.22 times the sum of their covalent radii plus 0.1 Å, and hollows of different stacking aren't told apart. Wavenumbers are with the slab held still, so by the reduced mass the stretch of a bond to one of its atoms is too low, by up to about half where that atom is much the lighter.", "search": "The learned potential PET-MAD relaxed 112 starts, which were made by bringing the free molecule down onto the face, so a form that lies behind a barrier isn't among them. It then tried 96 changes to the lowest. Another learned potential relaxed 144 more starts. DFT relaxed 5 of the proposed structures.", "known_errors": ["Against 9 binding energies of H, O and small molecules on Ru, Rh and Ir, derived from measurements, the mean absolute error was 0.33 eV (29% of the mean size) in rev-vdW-DF2, 0.49 (43%) in r²SCAN+rVV10, 0.33 (29%) in optB88-vdW and 0.29 (25%) in RPBE. In rev-vdW-DF2, all of them were too strong. RPBE's error is mostly that of NH₃ and two alkanes, which it binds too weakly or not at all. In rev-vdW-DF2, 7 differences between them of over 0.2 eV (0.61 on average) were 25% off, and 100% had the right sign. So rev-vdW-DF2 missed our pass mark (0.2 eV and 25%, with differences under 50% off and 85% right in sign). Trends between faces are barely tested. No measured case had a halogen, a precursor or a large ligand, or was on Mo or a compound.", "A random 75 early fragments were searched again, about three times as hard and from another seed. In rev-vdW-DF2 that found a state over 0.1 eV lower (3% of a mean formation energy) in 6 of them, by at most 0.8 eV. The larger ones among them had had about 50 to 65 starts on PET-MAD, where later ones have 112."], "adsorption_energy_eV": {"reaction": "SiCl4(g) → SiCl4*", "rev-vdW-DF2": -0.57, "r²SCAN+rVV10": -0.58, "optB88-vdW": -0.66, "RPBE": 0.23, "range": "0.89 eV, 175% of their mean size (0.09 eV without RPBE)", "signs": "differ, but only by RPBE's"}, "formation_energy_eV": {"reaction": "4 HCl(g) + SiH4(g) → SiCl4* + 4 H2(g)", "rev-vdW-DF2": -3.72, "r²SCAN+rVV10": -3.9, "optB88-vdW": -3.92, "RPBE": -2.52, "range": "1.40 eV, 40% of their mean size (0.20 eV without RPBE)", "signs": "agree"}, "desorption": {"about": "Whole, by detailed balance with an ideal gas, assuming that every collision sticks with no barrier, on 15 sites a nm². It may react sooner. The adsorbate's atoms vibrate harmonically on a rigid slab, with imaginary modes and those under 50 cm⁻¹ raised to that, which understates the entropy of what is loosely bound.", "°C": [200, 300, 400], "rev-vdW-DF2_zero_point_change_on_adsorbing_eV": 0.02, "free_energy_of_adsorption_at_10_Pa_eV": {"rev-vdW-DF2": [0.62, 0.85, 1.08], "r²SCAN+rVV10": [0.6, 0.84, 1.07], "optB88-vdW": [0.52, 0.76, 0.99]}, "log10_rate_constant_per_s": {"rev-vdW-DF2": [10.4, 11.2, 11.8], "r²SCAN+rVV10": [10.2, 11.1, 11.7], "optB88-vdW": [9.4, 10.4, 11.1], "range": [1.0, 0.8, 0.7]}, "unbound_at_this_structure_or_too_weakly_bound_for_a_rate_in": ["RPBE"]}, "in_rev-vdW-DF2": {"bonded": "Cl to 1 Ti", "bonds_to_the_slab_Å": {"Cl3–Ti(s)": [2.72]}, "own_bonds_Å": {"Cl1–Si2": 2.03, "Si2–Cl3": 2.09, "Si2–Cl4": 2.03, "Si2–Cl5": 2.04}, "bader_charge_e": -0.1, "bader_charges_e": {"Cl1": -0.72, "Si2": 2.83, "Cl3": -0.76, "Cl4": -0.74, "Cl5": -0.71}, "work_function_eV": {"clean": 4.59, "with_it": 4.18}, "d_band_centre_of_the_bonded_atoms_when_clean_eV": 0.99, "largest_move_of_a_slab_atom_Å": 0.09, "wavenumbers_cm-1": "17 24 27 45 50 72 136 154 198 204 213 370 531 591 591", "poses_and_their_eV_above_it_on_the_structures_mesh": [["Cl to 1 Ti", 0.0], ["Cl to 1 Ti", 0.04]], "structure_Å": "Cl1 0.00 0.00 3.70; Si2 -1.92 0.65 3.58; Cl3 -3.02 -0.63 2.36; Cl4 -2.01 2.54 2.84; Cl5 -2.79 0.58 5.42; Ti(s) -2.61 -0.57 -0.33"}, "run_times": ["a search for a fragment's poses with the learned potential PET-MAD (69 atoms): 360 s on 16 vCPUs (Intel Xeon).", "relaxations with a learned potential, and not DFT (69 atoms): 15 s on one shared H100.", "rev-vdW-DF2 relaxation of a slab, 6 runs (64 to 69 atoms): 52 to 209 s each on 16 vCPUs (AMD EPYC, Intel Xeon).", "rev-vdW-DF2 single point on a slab, with a search for lower electronic states, 3 runs (64 to 69 atoms): 33 to 312 s each on 16 vCPUs (AMD EPYC, Intel Xeon).", "r²SCAN+rVV10 single point on a slab, with a search for lower electronic states, 2 runs (64 to 69 atoms): 89 to 232 s each on 16 vCPUs (AMD EPYC, Intel Xeon).", "optB88-vdW single point on a slab, with a search for lower electronic states, 2 runs (64 to 69 atoms): 34 to 43 s each on 16 vCPUs (AMD EPYC, Intel Xeon).", "RPBE single point on a slab, with a search for lower electronic states, 2 runs (64 to 69 atoms): 22 to 33 s each on 16 vCPUs (AMD EPYC).", "rev-vdW-DF2 force constants of an adsorbate by finite differences in the DFT code (69 atoms): 305 s on 16 vCPUs (AMD EPYC)."]}